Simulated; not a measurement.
{"formula": "La3PtAu3", "space_group": "C2/m", "property": "orbital make-up of the electronic states", "method": {"name": "r²SCAN, with Löwdin's projections of the states", "program": "our DFT code", "known_error": "In our tests on 61 crystals, our DFT code and VASP agreed within 0.05 eV on a centre and 1 point on a share nine times in ten, but another choice of orbitals often changes a share by 10 to 60% of itself, and typically moves a centre by 0.1 eV, or by 0.3 for an early metal's d and 0.7 for a metal's p."}, "notes": ["Our DFT code projects the states on free atoms' orbitals, made orthogonal by Löwdin's method, and our own script averages over energy, so counts and shares are approximate.", "A shell's centre is the mean energy of the middle 80% of its filled states, over all its element's atoms, and its marks are the means around their 10% and 90% points. Its count includes its share of the bonds, so a formally empty shell has one too.", "Energies are from the Fermi level, and states are counted down to −12 eV, or −17 for La 5d. A shell may have gaps between its marks, so its centre is a mean and needn't be a level. Weight in a distant band can pull a mark far out, and the centre too.", "Densities of states are of both spins, and are converged to about 5%, except beside narrow peaks and in dips. Those at the Fermi level are averaged over about 0.1 eV, so beside a steep edge they take in its tail.", "The rest of the states lies in shells that aren't named, such as most elements' outer s, or in no orbital, as between the atoms. Most metals' empty p shells aren't projected on, so their neighbours' counts and shares take in part of that weight.", "The d shell of La is wide enough to take in part of the neighbours' states, so its weight in the filled states and at the Fermi level can be too high.", "The f shell of La is empty in the free atom, so its count is mixed in from other states, and its weight in the filled states and at the Fermi level depends much on the projection.", "These states are calculated without spin–orbit coupling, which would split Au 5d and Pt 5d."], "values": {"filled_shells": {"La 5d": {"electrons_per_atom": 2.1, "centre_eV": -2.55, "lower_mark_eV": -5.6, "upper_mark_eV": -0.3}, "La 4f": {"electrons_per_atom": 0.2, "centre_eV": -2.49, "lower_mark_eV": -5.3, "upper_mark_eV": -0.2}, "Pt 5d": {"electrons_per_atom": 9.0, "centre_eV": -3.33, "lower_mark_eV": -5.3, "upper_mark_eV": -2.3}, "Au 5d": {"electrons_per_atom": 9.6, "centre_eV": -4.95, "lower_mark_eV": -5.7, "upper_mark_eV": -3.8}}, "states_at_the_fermi_level_per_eV_per_atom": 0.62, "mean_states_per_eV_per_atom_in_ranges_from_the_fermi_level": {"−1.5 to 0 eV": 0.46, "−0.3 to 0 eV": 0.58, "0 to 0.3 eV": 0.69, "0 to 1.5 eV": 0.97}, "shares_at_the_fermi_level_percent": {"La 5d": 61, "La 4f": 7, "Au 5d": 4, "Pt 5d": 3, "the rest": 27}, "states_at_the_fermi_level_per_eV_per_atom_of_its_element": {"La 5d": 0.87, "La 4f": 0.096, "Pt 5d": 0.11, "Au 5d": 0.053}}, "structure": {"cell": {"a": 11.312, "b": 4.112, "c": 16.404, "beta": 106.65}, "sites": [["La", "4i", 0.0611, 0, 0.3966], ["La", "4i", 0.1008, 0, 0.9225], ["La", "4i", 0.2393, 0, 0.2327], ["Pt", "4i", 0.2677, 0, 0.6384], ["Au", "4i", 0.3771, 0, 0.4498], ["Au", "4i", 0.3797, 0, 0.9254], ["Au", "4i", 0.4889, 0, 0.7731]], "relaxed_in": "r²SCAN", "starting_structure": "a calculated one from the Alexandria database"}, "ground_state": {"method": "r²SCAN", "program": "our DFT code", "energy_above_hull_meV_per_atom": 27, "magnetic_order": "none"}, "notes_on_the_results": {"notes": ["Within 1.5 eV of the Fermi level the density of states, per eV and atom and averaged over about 0.1 eV, is highest (1.26) at +1.10 eV. Within 1.5 eV of the Fermi level it is lowest (0.22) at the lower end of that range."]}, "run_times": {"this_property": ["Our DFT code, r²SCAN single point with density of states (14 atoms, 9×9×9 k-mesh, 17×17×17 k-mesh for the density of states): 6.7 min on 16 vCPUs (AMD EPYC)."]}}